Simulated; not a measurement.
{"material": "amorphous Sc₀.₇B₀.₃O₁.₅ on 4H-SiC", "family": "amorphous insulators on GaN and silicon carbide", "design": {"channel": "4H-SiC", "host": "Sc", "guest": "B", "share": 0.3, "nitrogen": 0}, "what": "one cell of amorphous Sc₀.₇B₀.₃O₁.₅", "formula": "Sc32B14O69", "method": "Quenched from the melt with the learned potential PET-MAD, which also gave the vibrations, and relaxed with its cell in r²SCAN (our DFT code). The gap with vibrations is from one snapshot, so its difference from the gap at rest is noisy. A gap is at Γ. It passes over one filled level for every 20 anions, and up to as many empty ones that are spread over fewer than ten atoms. The optical permittivity is from r²SCAN in VASP.", "check_against_measurements": {"summary": "Barriers for holes were compared with 18 photoemission values from three groups, mostly of simple oxides on GaN. A change of insulator within one group's values was 0.63 eV off, against 1.03 eV for predicting no change, but among the metal oxides alone it was hardly better than predicting no change. Barriers for electrons failed the same check (1.6 eV off, no better than no change), and oxynitrides, the interface's own dipole and the other properties are unchecked.", "properties": {"barrier for holes": {"bar": "missed, with an error in a change of 0.63 eV, where 0.5 was allowed and predicting no change gives 1.03", "least_change_taken_as_resolved": "0.65 eV"}}, "failed": {"barrier for electrons": "an error in a change of 1.63 eV, against a bar of 0.50 and 1.60 for predicting no change"}}, "known_limit": "Against 12 measured cases on GaN and SiC, ten of this method's conduction edges were within about 0.8 eV, as often high as low. MgO's was about 3 eV too low, and that of an oxide of Al and Ti 1.5 eV too high. So a change in the barrier for electrons between insulators was no better than predicting none.", "caveats": ["By our own rule, a cell is partly crystallised if its cations' strongest Bragg peak is over half a perfect crystal's. Glassy ones have 0.15 to 0.4 of it, and some lie between.", "The hybrid's gaps of these glasses can miss those of real films by about 2 eV either way. Silica's is 9.9 eV against a measured 8.9 (Afanas'ev and Stesmans, 2000), and MgO's barriers on GaN are 2.3 eV for holes and 0.1 for electrons, against a measured 1.2 and 2.8 (Supardan and colleagues, 2019)."], "quench_ps": 14.4, "partly_crystallised": false, "density_g_cm3": 3.002, "optical_permittivity_zz": 3.375, "gap_ev": {"r2scan": 4.649, "hse06": 5.861, "dielectric_dependent_pbe0": 7.08, "dielectric_dependent_pbe0_with_vibrations": 6.74}, "cations": {"B": {"anions_around": 3.0, "median_bond_angstrom": 1.376}, "Sc": {"anions_around": 5.969, "median_bond_angstrom": 2.122}}, "largest_force_left_ev_angstrom": 0.05, "structure_from_learned_potential": {"lattice_angstrom": [[11.484, 0.0, 0.0], [0.0, 11.484, 0.0], [0.0, 0.0, 11.484]], "sites_fractional": [["O", 0.7956, 0.0662, 0.6673], ["B", 0.5559, 0.3124, 0.5161], ["O", 0.921, 0.6176, 0.4697], ["O", 0.2729, 0.4326, 0.5795], ["Sc", 0.6164, 0.3332, 0.0798], ["O", 0.0269, 0.9367, 0.1432], ["Sc", 0.0601, 0.765, 0.215], ["Sc", 0.0489, 0.5786, 0.7912], ["Sc", 0.6682, 0.7556, 0.9455], ["O", 0.223, 0.8237, 0.1743], ["O", 0.3671, 0.0907, 0.8899], ["Sc", 0.8286, 0.7485, 0.7176], ["O", 0.3721, 0.7628, 0.7537], ["Sc", 0.5676, 0.829, 0.4734], ["O", 0.6355, 0.2453, 0.4572], ["Sc", 0.3379, 0.6771, 0.9131], ["B", 0.2331, 0.0701, 0.6552], ["Sc", 0.4191, 0.5306, 0.5385], ["O", 0.4769, 0.2949, 0.9141], ["Sc", 0.2592, 0.1648, 0.2554], ["O", 0.6656, 0.8439, 0.3071], ["O", 0.9009, 0.3425, 0.7703], ["O", 0.3733, 0.6349, 0.0921], ["O", 0.9501, 0.5528, 0.9385], ["O", 0.8299, 0.0486, 0.271], ["Sc", 0.4766, 0.0845, 0.5261], ["O", 0.5751, 0.8659, 0.8372], ["O", 0.61, 0.1061, 0.2755], ["Sc", 0.3206, 0.8015, 0.5904], ["O", 0.9816, 0.1719, 0.8519], ["O", 0.265, 0.6652, 0.4815], ["Sc", 0.3892, 0.8025, 0.1476], ["O", 0.5094, 0.6418, 0.9017], ["O", 0.4685, 0.2338, 0.1838], ["O", 0.262, 0.9686, 0.7087], ["O", 0.8276, 0.053, 0.01], ["O", 0.2659, 0.2879, 0.8117], ["B", 0.7593, 0.1436, 0.9772], ["Sc", 0.546, 0.6931, 0.7236], ["O", 0.9006, 0.6792, 0.2707], ["O", 0.3227, 0.4878, 0.8727], ["Sc", 0.7358, 0.1055, 0.4112], ["Sc", 0.0835, 0.2649, 0.7567], ["O", 0.8962, 0.052, 0.4854], ["B", 0.5575, 0.8605, 0.2563], ["B", 0.2466, 0.405, 0.8382], ["Sc", 0.355, 0.4014, 0.2301], ["O", 0.1438, 0.8213, 0.5913], ["O", 0.4165, 0.1163, 0.3477], ["O", 0.0129, 0.7559, 0.776], ["O", 0.1582, 0.689, 0.8967], ["B", 0.4841, 0.5884, 0.1123], ["O", 0.5736, 0.6658, 0.1309], ["O", 0.6755, 0.8012, 0.6284], ["Sc", 0.4296, 0.2056, 0.7699], ["B", 0.1601, 0.4515, 0.5923], ["O", 0.6322, 0.9989, 0.5071], ["O", 0.4649, 0.8118, 0.3132], ["O", 0.5023, 0.519, 0.6973], ["O", 0.1508, 0.6357, 0.3181], ["B", 0.2562, 0.6146, 0.3715], ["B", 0.0869, 0.7785, 0.8692], ["O", 0.2595, 0.3047, 0.1269], ["Sc", 0.082, 0.7107, 0.4746], ["Sc", 0.3621, 0.2047, 0.0212], ["O", 0.423, 0.9195, 0.5237], ["O", 0.0842, 0.3509, 0.5844], ["O", 0.5092, 0.055, 0.7104], ["O", 0.0369, 0.8457, 0.3691], ["Sc", 0.1922, 0.2377, 0.4873], ["O", 0.7404, 0.5951, 0.3584], ["Sc", 0.0724, 0.9228, 0.704], ["O", 0.8374, 0.3805, 0.4667], ["Sc", 0.7048, 0.0123, 0.1525], ["B", 0.9072, 0.636, 0.0137], ["O", 0.9152, 0.903, 0.6304], ["Sc", 0.41, 0.934, 0.8293], ["O", 0.0983, 0.5527, 0.6098], ["O", 0.4939, 0.2662, 0.6052], ["O", 0.1277, 0.1242, 0.3648], ["Sc", 0.5071, 0.468, 0.8628], ["O", 0.1173, 0.1057, 0.6589], ["B", 0.8559, 0.6284, 0.3696], ["B", 0.886, 0.2404, 0.8347], ["O", 0.4905, 0.4688, 0.1216], ["B", 0.5009, 0.1507, 0.2694], ["O", 0.5409, 0.4226, 0.4676], ["Sc", 0.7957, 0.5018, 0.8596], ["O", 0.0869, 0.8944, 0.9015], ["O", 0.344, 0.5429, 0.3392], ["O", 0.7067, 0.6469, 0.8051], ["O", 0.8111, 0.8398, 0.8628], ["Sc", 0.1879, 0.9394, 0.0533], ["O", 0.1299, 0.4288, 0.822], ["O", 0.662, 0.1591, 0.044], ["Sc", 0.6587, 0.9657, 0.7013], ["O", 0.9738, 0.7269, 0.0517], ["O", 0.7895, 0.6266, 0.0346], ["O", 0.3068, 0.141, 0.5941], ["O", 0.4792, 0.6962, 0.5529], ["Sc", 0.9258, 0.4631, 0.5744], ["O", 0.7564, 0.8458, 0.0899], ["O", 0.7807, 0.2187, 0.8868], ["B", 0.8691, 0.0098, 0.5941], ["O", 0.3411, 0.8505, 0.9766], ["O", 0.2755, 0.0719, 0.1112], ["Sc", 0.99, 0.0071, 0.3285], ["O", 0.888, 0.57, 0.7112], ["O", 0.5391, 0.9149, 0.1517], ["O", 0.6637, 0.43, 0.9364], ["Sc", 0.7029, 0.4149, 0.371], ["O", 0.2776, 0.3075, 0.3616], ["Sc", 0.904, 0.8971, 0.0055], ["Sc", 0.7355, 0.703, 0.1994], ["O", 0.7088, 0.3657, 0.2127]]}, "structure_after_r2scan": {"lattice_angstrom": [[11.734, -0.203, -0.249], [-0.203, 11.349, 0.289], [-0.249, 0.289, 11.205]], "sites_fractional": [["O", 0.8071, 0.0676, 0.6768], ["B", 0.5406, 0.3267, 0.5088], ["O", 0.9199, 0.6017, 0.4794], ["O", 0.2633, 0.4366, 0.5687], ["Sc", 0.6083, 0.3173, 0.0845], ["O", 0.0318, 0.9409, 0.1317], ["Sc", 0.056, 0.7774, 0.2188], ["Sc", 0.0377, 0.5624, 0.8018], ["Sc", 0.6637, 0.7576, 0.9503], ["O", 0.2225, 0.8195, 0.176], ["O", 0.3621, 0.0844, 0.8825], ["Sc", 0.8231, 0.7497, 0.7184], ["O", 0.3734, 0.7598, 0.7521], ["Sc", 0.568, 0.8452, 0.4735], ["O", 0.6062, 0.2492, 0.4523], ["Sc", 0.3337, 0.6725, 0.9102], ["B", 0.2394, 0.0673, 0.6506], ["Sc", 0.414, 0.5384, 0.5316], ["O", 0.478, 0.2904, 0.9113], ["Sc", 0.2691, 0.1736, 0.251], ["O", 0.6692, 0.8466, 0.3024], ["O", 0.9244, 0.3101, 0.7354], ["O", 0.3812, 0.6252, 0.1003], ["O", 0.9482, 0.543, 0.9577], ["O", 0.8329, 0.0621, 0.2757], ["Sc", 0.4871, 0.0978, 0.5243], ["O", 0.5719, 0.8628, 0.836], ["O", 0.6121, 0.0986, 0.2729], ["Sc", 0.3187, 0.8085, 0.586], ["O", 0.9902, 0.1534, 0.8577], ["O", 0.257, 0.6735, 0.4821], ["Sc", 0.3838, 0.7979, 0.1494], ["O", 0.5055, 0.6397, 0.9078], ["O", 0.47, 0.209, 0.1586], ["O", 0.2694, 0.9601, 0.6979], ["O", 0.8338, 0.0592, 0.014], ["O", 0.2662, 0.2835, 0.8244], ["B", 0.772, 0.1534, 0.9763], ["Sc", 0.5415, 0.6973, 0.7235], ["O", 0.9018, 0.6878, 0.2796], ["O", 0.3186, 0.485, 0.8803], ["Sc", 0.7408, 0.1322, 0.4091], ["Sc", 0.0913, 0.2484, 0.7545], ["O", 0.9001, 0.0695, 0.4911], ["B", 0.5625, 0.8594, 0.2464], ["B", 0.2416, 0.3991, 0.8493], ["Sc", 0.3426, 0.4338, 0.2124], ["O", 0.1415, 0.8049, 0.6059], ["O", 0.4211, 0.1096, 0.3402], ["O", 0.9963, 0.7415, 0.7876], ["O", 0.1555, 0.6797, 0.8986], ["B", 0.4944, 0.5855, 0.1102], ["O", 0.5843, 0.6635, 0.1278], ["O", 0.673, 0.8075, 0.6293], ["Sc", 0.4311, 0.2051, 0.7641], ["B", 0.1529, 0.45, 0.5903], ["O", 0.6393, 0.015, 0.5105], ["O", 0.4713, 0.817, 0.3104], ["O", 0.4931, 0.5227, 0.6974], ["O", 0.1333, 0.6347, 0.3224], ["B", 0.2414, 0.6231, 0.3722], ["B", 0.0794, 0.766, 0.8761], ["O", 0.2659, 0.315, 0.116], ["Sc", 0.0748, 0.7043, 0.4825], ["Sc", 0.3494, 0.2069, 0.0069], ["O", 0.4303, 0.9289, 0.5261], ["O", 0.0841, 0.3454, 0.5748], ["O", 0.5201, 0.0647, 0.7152], ["O", 0.0398, 0.8575, 0.3759], ["Sc", 0.2088, 0.2588, 0.4813], ["O", 0.745, 0.5883, 0.3578], ["Sc", 0.0764, 0.9152, 0.7025], ["O", 0.8197, 0.3509, 0.4745], ["Sc", 0.7126, 0.0123, 0.154], ["B", 0.9103, 0.6333, 0.0221], ["O", 0.9166, 0.9046, 0.6302], ["Sc", 0.4126, 0.9329, 0.8273], ["O", 0.0941, 0.5449, 0.6211], ["O", 0.4824, 0.2847, 0.6033], ["O", 0.1366, 0.1408, 0.3635], ["Sc", 0.5, 0.467, 0.867], ["O", 0.1268, 0.0976, 0.6601], ["B", 0.8584, 0.6232, 0.3755], ["B", 0.9019, 0.2254, 0.8253], ["O", 0.4975, 0.464, 0.1261], ["B", 0.503, 0.1372, 0.2579], ["O", 0.5368, 0.4403, 0.4585], ["Sc", 0.7848, 0.5096, 0.882], ["O", 0.0891, 0.8866, 0.895], ["O", 0.3279, 0.5605, 0.3362], ["O", 0.7021, 0.6502, 0.812], ["O", 0.8002, 0.8546, 0.8516], ["Sc", 0.1876, 0.94, 0.0473], ["O", 0.1263, 0.4147, 0.8339], ["O", 0.674, 0.162, 0.0347], ["Sc", 0.6669, 0.9696, 0.7105], ["O", 0.9765, 0.7303, 0.0482], ["O", 0.7944, 0.6253, 0.041], ["O", 0.3112, 0.1463, 0.5932], ["O", 0.4746, 0.7048, 0.5486], ["Sc", 0.9156, 0.4328, 0.5873], ["O", 0.7641, 0.849, 0.0876], ["O", 0.8032, 0.2337, 0.8861], ["B", 0.874, 0.0167, 0.6001], ["O", 0.3385, 0.8442, 0.9749], ["O", 0.2646, 0.0782, 0.1063], ["Sc", 0.9917, 0.0236, 0.3414], ["O", 0.8759, 0.5462, 0.7231], ["O", 0.5434, 0.9082, 0.1343], ["O", 0.6548, 0.4274, 0.9441], ["Sc", 0.6941, 0.4122, 0.3709], ["O", 0.3026, 0.3183, 0.3521], ["Sc", 0.9056, 0.9065, 0.9956], ["Sc", 0.7401, 0.7079, 0.2041], ["O", 0.7063, 0.3427, 0.2231]]}, "run_times": ["r²SCAN and HSE06 on the channel's crystal in our DFT code (8 atoms): 8 s on 16 vCPUs (Intel Xeon).", "melt, quench and vibrations of the glass with PET-MAD, 6 runs (115 atoms): 2,569 to 2,787 s each on 4 vCPUs (AMD EPYC).", "r²SCAN relaxation of the glass in our DFT code, 6 runs (115 atoms): 345 to 690 s each on 16 vCPUs (Intel Xeon).", "levels of the glass in our DFT code, once with HSE06 and twice with dielectric-dependent PBE0, 6 runs (115 atoms): 360 to 663 s each on 16 vCPUs (Intel Xeon).", "melt and quench of the insulator on the channel with PET-MAD, 10 runs (280 atoms): 1,149 to 1,436 s each on 16 vCPUs (AMD EPYC).", "r²SCAN relaxation of the stack in our DFT code, 10 runs (376 atoms): 237 to 563 s each on 16 vCPUs (Intel Xeon)."]}